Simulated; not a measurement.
{"material": "amorphous Ta₅₆Pb₂₉Ti₈Ge₇ oxide", "nominal_atomic_percent": {"Ge": 2.34, "O": 66.56, "Pb": 9.7, "Ta": 18.73, "Ti": 2.68}, "how_its_cells_were_made": "The learned potential PET-MAD-S 1.6 cooled 6 melts of about 98 atoms (starting temperature 4200 to 4500 K) at 93 to 99 K/ps, with its pressure corrected to DFT's, to 45% of their starting temperature, and then to 300 K in a few ps. VASP, in r²SCAN+rVV10 without spin, then relaxed each glass's atoms and volume at 0 K. Springs kept the hot anions from pairing. So fast a quench leaves more disorder than a real glass has, and the composition may really crystallise or unmix.", "cell": "Number 6 of 6. One cell's values scatter about the glass's.", "atoms_in_the_cell": {"Ge": 3, "O": 66, "Pb": 9, "Ta": 18, "Ti": 3}, "structure": {"method": "A learned potential's quench, last relaxed in r²SCAN+rVV10 by our DFT code.", "cubic_cell_side_angstrom": 11.339, "positions_angstrom": {"Ge": [[3.16, 5.3, 10.77], [10.23, 7.42, 6.8], [10.85, 10.45, 3.68]], "O": [[11.07, 6.58, 11.18], [7.46, 10.33, 5.75], [11.22, 11.23, 5.17], [4.77, 6.38, 4.81], [7.14, 5.57, 8.1], [0.86, 1.39, 7.26], [11.32, 7.4, 5.46], [0.79, 10.61, 8.98], [0.07, 6.0, 3.18], [3.94, 5.75, 0.95], [3.64, 3.77, 10.12], [5.02, 4.3, 7.01], [6.73, 0.42, 1.37], [6.96, 4.98, 5.15], [4.18, 8.97, 5.33], [9.34, 9.57, 3.68], [3.76, 8.75, 10.39], [8.83, 10.72, 0.64], [0.67, 9.33, 2.99], [2.27, 10.38, 0.61], [10.79, 8.07, 8.31], [2.34, 5.03, 3.51], [4.22, 0.61, 6.54], [9.14, 8.77, 6.48], [8.95, 3.17, 7.88], [6.48, 8.99, 3.72], [9.72, 11.24, 7.49], [10.6, 4.19, 1.13], [0.5, 3.09, 9.89], [6.91, 7.52, 5.96], [4.72, 7.16, 7.65], [8.06, 0.89, 3.73], [4.37, 9.56, 7.93], [6.68, 2.15, 5.79], [0.87, 8.71, 10.75], [1.76, 5.76, 9.75], [9.15, 4.45, 10.38], [9.63, 3.97, 4.46], [6.82, 5.01, 0.31], [0.89, 4.6, 5.88], [1.68, 4.62, 0.58], [4.74, 6.33, 10.08], [8.45, 10.47, 9.55], [8.85, 5.78, 1.96], [6.64, 0.07, 7.84], [8.91, 2.34, 1.01], [7.5, 3.87, 2.61], [6.93, 8.67, 8.36], [6.42, 7.98, 10.94], [2.17, 0.23, 3.03], [7.29, 1.45, 10.22], [10.79, 5.47, 8.86], [5.64, 10.39, 10.0], [2.12, 8.23, 8.59], [2.51, 6.89, 6.06], [10.54, 0.4, 2.48], [9.39, 5.9, 6.81], [5.69, 6.97, 2.34], [0.94, 2.74, 2.84], [4.83, 2.06, 8.39], [3.97, 2.81, 4.86], [2.89, 7.92, 3.02], [4.38, 9.84, 2.68], [8.74, 6.99, 4.16], [3.19, 0.07, 9.49], [1.73, 9.82, 6.49]], "Pb": [[2.0, 3.33, 8.28], [0.92, 1.15, 1.14], [9.6, 1.44, 9.49], [5.84, 3.72, 9.55], [10.26, 7.65, 1.79], [9.03, 1.95, 5.58], [5.94, 0.01, 4.28], [1.79, 1.77, 4.81], [4.66, 4.52, 3.39]], "Ta": [[8.57, 0.78, 1.94], [7.16, 11.11, 10.9], [8.35, 5.09, 3.87], [4.72, 0.12, 8.41], [8.0, 8.66, 4.78], [8.94, 4.91, 8.39], [11.21, 4.73, 10.65], [3.04, 8.53, 6.86], [5.25, 8.23, 9.33], [1.26, 6.03, 4.92], [5.91, 6.05, 6.51], [0.88, 4.51, 2.28], [7.97, 10.1, 7.7], [5.01, 2.46, 6.39], [2.52, 9.85, 2.37], [5.73, 6.48, 0.54], [0.3, 11.01, 7.24], [4.66, 8.08, 3.71]], "Ti": [[8.47, 4.25, 1.05], [0.63, 7.4, 9.57], [2.24, 9.78, 10.05]]}}, "density": {"method": "The volume that VASP's r²SCAN+rVV10 gave after the learned potential's quench.", "known_error": "It was 4% from the measured density (root mean square) in 45 oxide glasses and dense films.", "g_per_cm3": 7.45}, "thermal_conductivity": {"method": "Calculated by the harmonic theory of Allen and Feldman, in r²SCAN+rVV10 without spin, by our plane-wave PAW DFT code. That relaxed the cell's atoms again at its volume, to 0.003 eV/Å, and found its force constants by perturbation theory, at 500 eV and Γ. They were interpolated to 4×4×4 wavevectors, with the long-ranged forces of the Born charges. A mode's diffusivity sums its couplings to the others by the heat flux, and we gave that sum's delta function a Gaussian's standard deviation of 1 meV, which is four spacings of the lower half of the modes. The modes have Bose–Einstein statistics, and the structure is frozen at every temperature. Anharmonicity, the long free paths of sound waves, any electrons' heat and a film's interfaces are left out.", "known_error": "It usually reads low, and it failed its check on films. For about 55 bulk oxide glasses at room temperature, it gave a median 0.8 of the measured value, and 0.65 to 1.1 for eight in ten. About a quarter of those were measured as diffusivities, which we multiplied by our own heat capacities. For 19 oxide and nitride films the median was 0.8 too, but that range was 0.5 to 1.6, and it predicted the changes between one laboratory's films no better than assuming none. In–Zn and In–Ga–Zn oxides read 0.45 to 0.75, and no oxide of Hf or Zr could be checked. Other temperatures are nearly unchecked, and the cold values can be much lower still, as Si₃N₄'s was at 100 K.", "cautions": ["Some of these results are doubtful; see the notes after them."], "at_300_k_w_per_m_k": 0.607, "along_x_y_and_z_at_300_k_w_per_m_k": [0.618, 0.545, 0.659], "by_temperature_w_per_m_k": {"100 K": 0.32, "150 K": 0.426, "200 K": 0.506, "250 K": 0.564, "300 K": 0.607, "400 K": 0.663, "500 K": 0.695, "600 K": 0.714}, "notes_on_the_results": {"cautions": ["In this cell, some interpolated modes away from Γ are imaginary, and are left out."]}}, "dielectric_response": {"method": "Perturbation theory in r²SCAN+rVV10 by our DFT code, on a shifted 2×2×2 mesh, with the ions' part from the harmonic modes at Γ. One soft mode can dominate that part in a cell.", "known_error": "These weren't themselves checked against measurements. In 356 oxide cells both constants were a median 2% above those of a method in VASP, whose static constant erred by about 25% against measured oxides. That one was 1.6 to 1.8 times too high for five of nine films with much La or Zr, and only 0.4 to 0.6 of the four highest measured constants, those of Nb₂O₅, SrTa₂O₆, LaLuO₃ and a bismuth borate.", "electronic_dielectric_constant": 4.4, "static_dielectric_constant": 22.4, "mean_born_charges_e": {"Ge": 3.89, "O": -2.44, "Pb": 3.28, "Ta": 5.77, "Ti": 5.32}}, "run_times": ["r²SCAN+rVV10 relaxation, perturbation theory with a field and Allen–Feldman sums in our DFT code (99 atoms): 588 s on 16 vCPUs (AMD EPYC)."]}